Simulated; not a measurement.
{"formula": "Ca2LaInO", "space_group": "P4/mmm", "property": "plasma frequency and Fermi velocity", "method": {"name": "r²SCAN", "program": "The DFT code and BoltzTraP2 26.3.1", "known_error": "In our tests on 28 metals, its plasma frequencies missed the measured ones by 13% in the median and were mostly too high, most of all in the magnets Fe and FeSn, at 1.7 and 2.6 times the measured."}, "notes": ["BoltzTraP2 interpolated the bands from 7410 irreducible k-points. The sums over the Fermi surface are at 300 K, without spin–orbit coupling. The plasma frequency is Drude's, unscreened. All electrons are taken to have one mean free path λ, which isn't calculated. Correlations that make electrons heavier are left out."], "caution": "Some of these results are doubtful; see the notes after them.", "values": {"plasma_frequency_eV": 1.0, "rms_fermi_velocity_1e5_m_per_s": 2.49, "resistivity_times_mean_free_path_1e-16_ohm_m2": 145, "lowest_plasma_frequency_eV": 0.59, "highest_plasma_frequency_eV": 1.15, "resistivity_times_mean_free_path_along_best_axis_1e-16_ohm_m2": 117, "resistivity_times_mean_free_path_along_worst_axis_1e-16_ohm_m2": 273}, "structure": {"cell": {"a": 4.887, "c": 5.078}, "sites": [["Ca", "2e", 0, 0.5, 0.5], ["La", "1a", 0, 0, 0], ["In", "1c", 0.5, 0.5, 0], ["O", "1b", 0, 0, 0.5]], "relaxed_in": "r²SCAN", "starting_structure": "a calculated one from the Alexandria database"}, "ground_state": {"method": "r²SCAN", "program": "dft", "energy_above_hull_meV_per_atom": 23, "magnetic_order": "none"}, "notes_on_the_results": {"notes": ["The plasma frequency is 1.15 eV in the ab plane and 0.59 along c, with a root mean square of 1.00. On their own k-mesh, these sums have 0.15 states per eV and atom at the Fermi level.", "The resistivity times λ is 117 × 10⁻¹⁶ Ω m² in the ab plane and 273 along c, with a harmonic mean of 145.", "In this method it has few carriers, whose number rests on a slight overlap of the bands, so these figures are only rough.", "The remaining notes are on the crystal's structure and ground state.", "The ground state's bands, in r²SCAN, touch or overlap only slightly, and that functional can close a real gap."]}, "run_times": {"this_property": ["r²SCAN single point with band energies, 7 runs (5 atoms, 360 k-points): from 8 s (bands at 70 k-points) to 20 s (bands at 320 k-points) on 4 vCPUs (AMD EPYC), summing to 95 s.", "r²SCAN single point with band energies, 6 runs (5 atoms, 360 k-points): from 9 s (bands at 405 k-points) to 19 s (bands at 2,470 k-points) on 16 vCPUs (AMD EPYC), summing to 92 s.", "BoltzTraP2, band interpolation and Boltzmann transport, 5 runs (5 atoms): from 3 s (4 bands, 70 irreducible k-points) to 79 s (5 bands, 2,730 irreducible k-points) on 4 vCPUs (AMD EPYC), summing to 1.7 min.", "BoltzTraP2, band interpolation and Boltzmann transport (5 atoms, 5 bands, 7,410 irreducible k-points): 5.5 min on 32 vCPUs (AMD EPYC).", "Together these used 3.6 vCPU-hours."]}}